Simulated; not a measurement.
{"formula": "NdCu2Ge2", "space_group": "I4/mmm", "property": "vacancy", "of": {"defect": "Cu vacancy", "charge": 0}, "method": {"name": "r²SCAN supercell, relaxed in a fixed cell", "program": "our DFT code", "known_error": "In 25 pure metals the vacancy's energy was 0.3 eV from the measured one on average and up to 1.1 eV off; no alloy or metallic compound was checked, and of magnetic compounds only two oxides, whose O vacancies were 0.3 and 0.9 eV too high."}, "notes": ["It is in a supercell of 50 atoms that repeats every 9.3 Å.", "The 4f electrons of Nd are held in the core, so their moments are left out, and their number can't change beside a vacancy.", "In the compound the chemical potential of Cu is at most its element's, and wherever it is lower, the vacancy costs less by as much.", "The remaining notes are on the crystal's structure and ground state.", "Nd is calculated as trivalent, with its 4f electrons held in the core, so their moment and levels are left out. Its PAW file is pslibrary's, regenerated with an added f projector that was set by agreement with VASP."], "caution": "Some of these results are doubtful; see the notes after them.", "values": {"formation_energy_with_its_atom_put_in_its_element_eV": 0.81, "the_same_with_no_atom_moved_eV": 0.94, "element_as": "fcc Cu (space group Fm-3m)", "change_of_net_moment_without_4f_moments_muB": 0.0}, "structure": {"cell": {"a": 4.137, "c": 10.188}, "sites": [["Nd", "2a", 0, 0, 0], ["Cu", "4d", 0, 0.5, 0.25], ["Ge", "4e", 0, 0, 0.3768]], "relaxed_in": "r²SCAN", "starting_structure": "a calculated one from the Materials Project"}, "ground_state": {"method": "r²SCAN", "program": "our DFT code", "energy_above_hull_meV_per_atom": 0, "magnetic_order_without_4f_moments": "none"}, "notes_on_the_results": {"notes": ["The energy with no atom moved is rough, since it adds the gain by relaxing as found on the relaxation's coarser k-points.", "Relaxing moves the nearest atoms: 4 Ge by 0.11 Å inwards; 4 Cu by 0.01 Å outwards.", "The final run's finer k-points raised the vacancy's energy by 0.11 eV, which is included. A learned potential (PET-OMat) gave DFT its first guess, and found no other low minimum by pushing the atoms around this vacancy."]}, "run_times": {"this_property": ["The learned potential PET-OMat, relaxations of a supercell with a vacancy (49 atoms, 1 defect position): 29 s on 16 vCPUs (AMD EPYC).", "Our DFT code, r²SCAN relaxation in a fixed cell, 2 runs (18 k-points, 4 steps): 51 s (49 atoms) and 53 s (50 atoms) on 16 vCPUs (AMD EPYC).", "Our DFT code, r²SCAN single point, 5 runs: from 40 s (49 atoms, 18 k-points) to 4.9 min (49 atoms, 200 k-points) on 16 vCPUs (AMD EPYC), summing to 8.9 min.", "Our DFT code, r²SCAN single point (5 atoms, 180 k-points): 15 s on 4 vCPUs (AMD EPYC).", "Together these used 3.0 vCPU-hours.", "Its runs, timed or not, include those on the perfect crystal, but not any shared ones behind its element's energy."]}}